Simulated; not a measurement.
{"formula": "YPt4Ga6", "space_group": "P-6m2", "property": "orbital make-up of the electronic states", "method": {"name": "r²SCAN, with Löwdin's projections of the states", "program": "our DFT code", "known_error": "In our tests on 61 crystals, our DFT code and VASP agreed within 0.05 eV on a centre and 1 point on a share nine times in ten, but another choice of orbitals often changes a share by 10 to 60% of itself, and typically moves a centre by 0.1 eV, or by 0.3 for an early metal's d and 0.7 for a metal's p."}, "notes": ["Our DFT code projects the states on free atoms' orbitals, made orthogonal by Löwdin's method, and our own script averages over energy, so counts and shares are approximate.", "A shell's centre is the mean energy of the middle 80% of its filled states, over all its element's atoms, and its marks are the means around their 10% and 90% points. Its count includes its share of the bonds, so a formally empty shell has one too.", "Energies are from the Fermi level, and states are counted down to −12 eV, or −17 for Y 4d, Ga 4s and Ga 4p. A shell may have gaps between its marks, so its centre is a mean and needn't be a level. Weight in a distant band can pull a mark far out, and the centre too.", "Densities of states are of both spins, and are converged to about 5%, except beside narrow peaks and in dips. Those at the Fermi level are averaged over about 0.1 eV, so beside a steep edge they take in its tail.", "The rest of the states lies in shells that aren't named, such as most elements' outer s, or in no orbital, as between the atoms. Most metals' empty p shells aren't projected on, so their neighbours' counts and shares take in part of that weight.", "The d shell of Y is wide enough to take in part of the neighbours' states, so its weight in the filled states and at the Fermi level can be too high.", "These states are calculated without spin–orbit coupling, which would split Pt 5d."], "structure": {"cell": {"a": 7.423, "c": 3.89}, "sites": [["Y", "1a", 0, 0, 0], ["Pt", "1c", "1/3", "2/3", 0], ["Pt", "3k", 0.8005, 0.1995, 0.5], ["Ga", "3j", 0.5309, 0.4691, 0], ["Ga", "3k", 0.1943, 0.8057, 0.5]], "relaxed_in": "r²SCAN", "starting_structure": "a calculated one from the Alexandria database"}, "values": {"filled_shells": {"Y 4d": {"electrons_per_atom": 1.9, "centre_eV": -2.92, "lower_mark_eV": -7.1, "upper_mark_eV": -0.4}, "Pt 5d": {"electrons_per_atom": 8.9, "centre_eV": -3.98, "lower_mark_eV": -6.0, "upper_mark_eV": -2.3}, "Ga 4s": {"electrons_per_atom": 1.1, "centre_eV": -6.92, "lower_mark_eV": -10.2, "upper_mark_eV": -1.6}, "Ga 4p": {"electrons_per_atom": 2.1, "centre_eV": -4.23, "lower_mark_eV": -8.8, "upper_mark_eV": -0.7}}, "states_at_the_fermi_level_per_eV_per_atom": 0.35, "mean_states_per_eV_per_atom_in_ranges_from_the_fermi_level": {"−1.5 to 0 eV": 0.36, "−0.3 to 0 eV": 0.34, "0 to 0.3 eV": 0.33, "0 to 1.5 eV": 0.31}, "shares_at_the_fermi_level_percent": {"Ga 4p": 47, "Pt 5d": 22, "Y 4d": 13, "Ga 4s": 10, "the rest": 8}, "states_at_the_fermi_level_per_eV_per_atom_of_its_element": {"Y 4d": 0.49, "Pt 5d": 0.22, "Ga 4s": 0.066, "Ga 4p": 0.31}}, "ground_state": {"method": "r²SCAN", "program": "our DFT code", "energy_above_hull_meV_per_atom": 14, "magnetic_order": "none"}, "notes_on_the_results": {"notes": ["Within 1.5 eV of the Fermi level the density of states, per eV and atom and averaged over about 0.1 eV, is highest (0.43) at +1.45 eV. Within 1.5 eV of the Fermi level it is lowest (0.23) at +0.80 eV."]}, "run_times": {"this_property": ["Our DFT code, r²SCAN single point with density of states (11 atoms, 324 k-points, 1,700-point k-mesh for the density of states): 30 s on 16 vCPUs (AMD EPYC)."]}}